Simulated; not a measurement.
{"formula": "Ba6In2P", "space_group": "P2_1/c", "property": "orbital make-up of the electronic states", "method": {"name": "r²SCAN, with Löwdin's projections of the states", "program": "our DFT code", "known_error": "In our tests on 61 crystals, our DFT code and VASP agreed within 0.05 eV on a centre and 1 point on a share nine times in ten, but another choice of orbitals often changes a share by 10 to 60% of itself, and typically moves a centre by 0.1 eV, or by 0.3 for an early metal's d and 0.7 for a metal's p."}, "notes": ["Our DFT code projects the states on free atoms' orbitals, made orthogonal by Löwdin's method, and our own script averages over energy, so counts and shares are approximate.", "A shell's centre is the mean energy of the middle 80% of its filled states, over all its element's atoms, and its marks are the means around their 10% and 90% points. Its count includes its share of the bonds, so a formally empty shell has one too.", "Energies are from the Fermi level, and states are counted down to −17 eV. A shell may have gaps between its marks, so its centre is a mean and needn't be a level. Weight in a distant band can pull a mark far out, and the centre too.", "Densities of states are of both spins, and are converged to about 5%, except beside narrow peaks and in dips. Those at the Fermi level are averaged over about 0.1 eV, so beside a steep edge they take in its tail.", "The rest of the states lies in shells that aren't named, such as most elements' outer s, or in no orbital, as between the atoms. Most metals' empty p shells aren't projected on, so their neighbours' counts and shares take in part of that weight.", "The empty d shell of Ba is projected on for the shares, and not for the counts.", "The d shell of Ba is wide enough to take in part of the neighbours' states, so its weight at the Fermi level can be too high.", "These states are calculated without spin–orbit coupling, which would split Ba 5p and In 5p."], "caution": "The crystal's structure or ground state is in some doubt; see the notes after the results.", "values": {"filled_shells": {"Ba 5p": {"electrons_per_atom": 6.0, "centre_eV": -14.34, "lower_mark_eV": -14.6, "upper_mark_eV": -14.1}, "In 5s": {"electrons_per_atom": 1.7, "centre_eV": -4.8, "lower_mark_eV": -5.2, "upper_mark_eV": -3.9}, "In 5p": {"electrons_per_atom": 3.2, "centre_eV": -0.66, "lower_mark_eV": -2.3, "upper_mark_eV": -0.2}, "P 3p": {"electrons_per_atom": 5.0, "centre_eV": -1.99, "lower_mark_eV": -2.8, "upper_mark_eV": -1.0}}, "states_at_the_fermi_level_per_eV_per_atom": 0.34, "mean_states_per_eV_per_atom_in_ranges_from_the_fermi_level": {"−1.5 to 0 eV": 0.81, "−0.3 to 0 eV": 0.81, "0 to 0.3 eV": 0.7, "0 to 1.5 eV": 0.95}, "shares_at_the_fermi_level_percent": {"Ba 5d": 57, "In 5p": 30, "P 3p": 2, "In 5s": 1, "the rest": 11}, "states_at_the_fermi_level_per_eV_per_atom_of_its_element": {"Ba 5d": 0.29, "In 5s": 0.008, "In 5p": 0.46, "P 3p": 0.049}}, "structure": {"cell": {"a": 8.119, "b": 11.042, "c": 11.421, "beta": 123.9}, "sites": [["Ba", "4e", 0.1673, 0.0432, 0.3169], ["Ba", "4e", 0.2063, 0.7477, 0.071], ["Ba", "4e", 0.3643, 0.1301, 0.0438], ["In", "4e", 0.2744, 0.0866, 0.686], ["P", "2a", 0, 0, 0]], "relaxed_in": "r²SCAN", "starting_structure": "a calculated one from the Alexandria database"}, "ground_state": {"method": "r²SCAN", "program": "our DFT code", "energy_above_hull_meV_per_atom": 64, "magnetic_order": "antiferromagnetic"}, "notes_on_the_results": {"notes": ["Within 1.5 eV of the Fermi level the density of states, per eV and atom and averaged over about 0.1 eV, is highest (1.22) at +1.35 eV. Unaveraged, it is under 0.002, as in a gap or a very light band, from about −1.86 to −1.46 eV.", "The remaining notes are on the crystal's structure and ground state.", "Only some starts reach its moments, and DFT often gives such a metal moments that the real one lacks, so this one's may not be real."]}, "run_times": {"this_property": ["Our DFT code, r²SCAN single point with density of states, 2 runs (36 atoms, 48 k-points, 180-point k-mesh for the density of states, spin-polarised): 29 to 36 min each on 16 vCPUs (Intel Xeon).", "Our DFT code, r²SCAN single point with density of states, 2 runs (36 atoms, 48 k-points, 180-point k-mesh for the density of states, spin-polarised): 26 to 29 min each on 32 vCPUs (Intel Xeon).", "Together these used 47 vCPU-hours.", "Of these, the runs added for the analysis of the shells (methods run: r²SCAN) used 22 vCPU-hours.", "Of these, the runs added for the analysis of the Fermi level (methods run: r²SCAN) used 25 vCPU-hours.", "A calculation may also rest on runs that weren't added for it."]}}